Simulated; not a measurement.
{"formula": "Sr2(NO3)(OH)3", "space_group": "P-62m", "property": "refractive index and optical absorption", "method": {"name": "r²SCAN by independent particles, moved to HSE06's gap, without excitons, local fields, phonons or spin–orbit coupling", "program": "dft", "known_error": "In our tests on 54 crystals with direct gaps over 1.2 eV, it missed the refractive index measured below the gap by 3% on average, while Abbe numbers were about a quarter too high, and absorption near the edge was often only half the measured."}, "notes": ["Local fields, which are strong in a molecule or a molecular ion, would lower the index most along its bonds, and can halve the birefringence.", "The nitrate ion also absorbs light near 4.1 eV, by an excitation within the ion, which a band gap leaves out (in water at 303 nm: Holliman et al., 2017, Sci. Rep. 7, 11105).", "The remaining notes are on the crystal's structure and ground state.", "The gap in r²SCAN is typically 20 to 30% too narrow, by our tests."], "values": {"refractive_index_at_long_wavelengths": 1.65, "electronic_permittivity": 2.72, "refractive_index_at_589_nm": 1.67, "refractive_index_at_589_nm_by_polarisation": {"across c": 1.71, "along c": 1.57}, "birefringence_at_long_wavelengths": 0.129, "birefringence_at_589_nm": 0.139, "abbe_number": 51, "onset_of_direct_absorption_at_1_per_μm_eV": 5.28, "onset_above_band_gap_eV": 0.54, "onset_of_direct_absorption_at_10_per_μm_eV": 5.33, "direct_absorption_at_589_nm_per_μm": 0, "efficiency_of_an_ideal_solar_cell_0.5_μm_thick_by_direct_absorption_percent": 0.0}, "structure": {"cell": {"a": 6.596, "c": 3.555}, "sites": [["Sr", "2c", "1/3", "2/3", 0], ["N", "1a", 0, 0, 0], ["H", "3g", 0.3082, 0, 0.5], ["O", "3f", 0.8102, 0, 0], ["O", "3g", 0.4543, 0, 0.5]], "relaxed_in": "r²SCAN", "starting_structure": "a measured one from the Crystallography Open Database"}, "ground_state": {"method": "r²SCAN", "program": "dft", "energy_above_hull_meV_per_atom": 0, "magnetic_order": "none"}, "notes_on_the_results": {"notes": ["Every transition is moved up by 1.40 eV, which makes the least direct gap 5.24 eV, as in HSE06. The band gap in HSE06 is 4.74 eV, and without phonons nothing is absorbed between the two.", "The transition across r²SCAN's least direct gap, at A, is forbidden or nearly so: its Kane energy 2|p|²/m is under 0.01 eV. The first transition at that point whose mean Kane energy is 1 eV or more lies 1.50 eV higher. But absorption is strong just above that gap, so the transition across the least direct gap doesn't describe the edge.", "Up to 12 eV, the mean ε₂, smoothed, has peaks of 0.57 at 5.4 eV, 6.5 at 7.2 eV and 3.4 at 10.7 eV.", "The onsets share the error of HSE06's gap. In our tests on crystals other than halides to which it gave 4 to 6 eV, HSE06 missed 14 measured band gaps by 0.4 eV on average, nearly always too narrow, and 28 edges of absorption by as much, either way."]}, "run_times": {"this_property": ["HSE06 single point with band energies (12 atoms, 54 k-points, bands at 4 k-points): 14 s on 16 vCPUs (AMD EPYC).", "r²SCAN single point with independent-particle optics, 2 runs (12 atoms, 200 k-points): 8 s (1 k-point for the optics, 30 empty bands) and 2.9 min (42 empty bands) on 4 vCPUs (AMD EPYC).", "Together these used 16 vCPU-minutes."]}}